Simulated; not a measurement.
{"formula": "Rb2AgPbF6", "space_group": "Fm-3m", "property": "orbital make-up of the electronic states", "method": {"name": "r²SCAN, with Löwdin's projections of the states", "program": "our DFT code", "known_error": "In our tests on 61 crystals, our DFT code and VASP agreed within 0.05 eV on a centre and 1 point on a share nine times in ten, but another choice of orbitals often changes a share by 10 to 60% of itself, and typically moves a centre by 0.1 eV, or by 0.3 for an early metal's d and 0.7 for a metal's p."}, "notes": ["Our DFT code projects the states on free atoms' orbitals, made orthogonal by Löwdin's method, and our own script averages over energy, so counts and shares are approximate.", "A shell's centre is the mean energy of the middle 80% of its filled states, over all its element's atoms, and its marks are the means around their 10% and 90% points. Its count includes its share of the bonds, so a formally empty shell has one too.", "What a shell has below the lowest energy that is counted, as in the 2s bands of N, O and F, is left out, so its count can be short.", "Energies are from the Fermi level, and states are counted down to −12 eV, or −17 for Rb 4p and Pb 6s. A shell may have gaps between its marks, so its centre is a mean and needn't be a level. Weight in a distant band can pull a mark far out, and the centre too.", "Densities of states are of both spins, and are converged to about 5%, except beside narrow peaks and in dips. Those at the Fermi level are averaged over about 0.1 eV, so beside a steep edge they take in its tail.", "The empty d shell of Rb isn't projected on, though those of Ca, Sr and Ba are. So the other atoms' figures take in part of that weight, and can read up to about a fifth higher than they would beside one of those three.", "The rest of the states lies in shells that aren't named, such as most elements' outer s, or in no orbital, as between the atoms. Most metals' empty p shells aren't projected on, so their neighbours' counts and shares take in part of that weight.", "These states are calculated without spin–orbit coupling, which would split Pb 6p and Rb 4p."], "caution": "The crystal's structure or ground state is in some doubt; see the notes after the results.", "values": {"filled_shells": {"Rb 4p": {"electrons_per_atom": 6.0, "centre_eV": -10.37, "lower_mark_eV": -10.4, "upper_mark_eV": -10.3}, "Ag 4d": {"electrons_per_atom": 9.6, "centre_eV": -2.17, "lower_mark_eV": -4.8, "upper_mark_eV": -0.8}, "Pb 6s": {"electrons_per_atom": 1.6, "centre_eV": -5.96, "lower_mark_eV": -8.3, "upper_mark_eV": -0.8}, "Pb 6p": {"electrons_per_atom": 0.7, "centre_eV": -5.22, "lower_mark_eV": -6.8, "upper_mark_eV": -2.5}, "F 2p": {"electrons_per_atom": 5.7, "centre_eV": -4.18, "lower_mark_eV": -5.6, "upper_mark_eV": -3.0}}, "states_at_the_fermi_level_per_eV_per_atom": 0.15, "mean_states_per_eV_per_atom_in_ranges_from_the_fermi_level": {"−1.5 to 0 eV": 0.23, "−0.3 to 0 eV": 0.14, "0 to 0.3 eV": 0.17, "0 to 1.5 eV": 0.067}, "shares_at_the_fermi_level_percent": {"F 2p": 43, "Ag 4d": 31, "Pb 6s": 22, "Pb 6p": 1, "the rest": 4}, "states_at_the_fermi_level_per_eV_per_atom_of_its_element": {"Ag 4d": 0.46, "Pb 6s": 0.32, "Pb 6p": 0.014, "F 2p": 0.11}}, "structure": {"cell": {"a": 9.11}, "sites": [["Rb", "8c", 0.25, 0.25, 0.25], ["Ag", "4a", 0, 0, 0], ["Pb", "4b", 0.5, 0.5, 0.5], ["F", "24e", 0.2489, 0, 0]], "relaxed_in": "r²SCAN", "starting_structure": "a calculated one from the Open Quantum Materials Database"}, "ground_state": {"method": "r²SCAN", "program": "our DFT code", "energy_above_hull_meV_per_atom": 31, "magnetic_order": "none"}, "notes_on_the_results": {"notes": ["Within 1.5 eV of the Fermi level the density of states, per eV and atom and averaged over about 0.1 eV, is highest (0.62) at −0.85 eV. It stays above half of that from −0.97 to −0.58 eV. Within 1.5 eV of the Fermi level it is lowest (0.000) at the upper end of that range.", "The remaining notes are on the crystal's structure and ground state.", "In our runs, under 1% of the halogen-rich crystals that began from a measured structure were metals without moments. So the real crystal may distort, split its valences or take moments, and have a gap, though HSE06 seldom opened one in such a metal's own structure."]}, "run_times": {"this_property": ["Our DFT code, r²SCAN single point with density of states (10 atoms, 7×7×7 k-mesh, 13×13×13 k-mesh for the density of states): 15 s on 4 vCPUs (AMD EPYC)."]}}